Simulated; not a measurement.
{"formula": "KTlSiS3", "space_group": "C2/m", "property": "Bader charges", "method": {"name": "r²SCAN+rVV10, with Bader's analysis of the density", "program": "our DFT code", "known_error": "In our tests on over 100 crystals, our DFT code's and VASP's mean charges of an element differed by 0.01 e in the median, and by about 0.3 e at most, in perchlorates, where our DFT code's match a calculation with all the electrons."}, "notes": ["Sites are numbered by element in the order of the structure's list, and are given only where an element's atoms differ by 0.05 e or more.", "A Bader charge is not an oxidation state: in a salt it's usually smaller, and in an alloy it also counts how the atoms share the space.", "Our own script averages the atoms' charges, and gives any maximum of the density on a bond between two like atoms of a non-metal or metalloid to those atoms.", "The values leave out spin–orbit coupling.", "The remaining notes are on the crystal's structure and ground state.", "The gap in r²SCAN+rVV10 is typically 20 to 30% too narrow, by our tests."], "structure": {"cell": {"a": 12.578, "b": 6.612, "c": 9.119, "beta": 123.17}, "sites": [["K", "4i", 0.1998, 0, 0.8186], ["Tl", "4i", 0.3989, 0, 0.607], ["Si", "4i", 0.1124, 0, 0.1798], ["S", "4g", 0, 0.2444, 0], ["S", "4i", 0.1062, 0, 0.4034], ["S", "4i", 0.2948, 0, 0.2269]], "relaxed_in": "r²SCAN+rVV10", "starting_structure": "a calculated one from the Open Quantum Materials Database"}, "values": {"mean_charges_e": {"K": 0.85, "Tl": 0.61, "Si": 2.68, "S": -1.38}, "charges_of_unlike_sites_e": {"S1": -1.43, "S2": -1.34, "S3": -1.37}, "mean_basin_volumes_Å3": {"K": 22.0, "Tl": 30.6, "Si": 5.8, "S": 33.4}}, "ground_state": {"method": "r²SCAN+rVV10", "program": "our DFT code", "energy_above_hull_meV_per_atom": 0, "magnetic_order": "none"}, "run_times": {"this_property": ["Our DFT code, r²SCAN+rVV10 single point with Bader charges (12 atoms, 120 k-points): 14 s on 16 vCPUs (Intel Xeon)."]}}